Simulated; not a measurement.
{"formula": "Pd3Te2", "space_group": "R32", "property": "phonon-limited electrical resistivity", "method": {"name": "Harmonic phonons and their coupling to the electrons by linear response in PBEsol, with spin–orbit coupling, and then the Boltzmann equation, whose result our own script scales to the converged plasma energy", "program": "dft", "known_error": "In our tests on 16 heavy metals it gave 0.6 to 1.3 times the measured resistivities, and typically 0.85 times."}, "notes": ["The mesh of phonons stands for a supercell 14 Å wide. The electrons' smearing of 0.4 eV, with which the phonons were calculated, can hide a weak charge-density wave. For the sums over the Fermi surface, the phonons and their coupling were interpolated onto a much denser mesh.", "The resistivity that is given without an axis is the inverse of the conductivity's mean over directions, the mean free path is a mean too, and the plasma energy a root mean square.", "In our tests on 19 superconductors, which were without spin–orbit coupling, λ in PBEsol missed the value inferred from experiment by a factor of 1.4 on average.", "It's in PBEsol since we don't run r²SCAN's linear response with spin–orbit coupling."], "caution": "Some of these results are doubtful; see the notes after them.", "structure": {"cell": {"a": 6.8, "c": 8.066}, "sites": [["Pd", "9d", 0.2451, 0, 0], ["Te", "6c", 0, 0, 0.2611]], "relaxed_in": "r²SCAN", "starting_structure": "a calculated one from the Open Quantum Materials Database"}, "values": {"resistivity_300K_microohm_cm": 16, "resistivity_by_axis_300K_microohm_cm": {"a": 16, "c": 17}, "resistivity_rise_300K_percent_per_K": 0.35, "resistivity_77K_microohm_cm": 2.9, "resistivity_of_8nm_wire_along_best_of_three_axes_300K_microohm_cm": 37, "current_weighted_mean_free_path_300K_nm": 14, "drude_lifetime_300K_fs": 22, "electronic_thermal_conductivity_by_wiedemann_franz_300K_W_per_m_K": 45, "plasma_energy_eV": 3.7, "plasma_energy_by_axis_eV": {"a": 3.7, "c": 3.8}, "root_mean_square_fermi_speed_1e6_m_per_s": 0.58, "states_of_both_spins_at_fermi_level_per_eV_per_atom": 0.32, "electron_phonon_coupling_lambda": 0.18, "transport_electron_phonon_coupling": 0.19, "phonon_energy_below_which_half_of_the_transport_coupling_lies_meV": 14, "phonon_energy_below_which_half_of_the_resistivity_at_77K_lies_meV": 11}, "ground_state": {"method": "r²SCAN", "program": "dft", "energy_above_hull_meV_per_atom": 0, "magnetic_order": "none"}, "notes_on_the_results": {"notes": ["The values aren't for the structure given, but for the one to which it relaxes again in PBEsol without spin–orbit coupling, where its volume is 3.4% smaller.", "In μΩ cm, the resistivity is 1207 times the transport coupling, λ_tr, over the square of the plasma energy in eV, times 0.97 for how fully 300 K excites the phonons, and times 0.99 for the rest: the current favours the states that scatter least, and the bands change within kT of the Fermi level. The rise with temperature and the value at 77 K are by Ziman's formula, which at 77 K lay 10 to 80% above the full Boltzmann equation in our tests.", "The wire is a square one along c, the best of three directions at right angles, whose walls scatter every electron diffusely. Wires in other directions may differ: in our two tests on cubic metals, they gave up to 7% more in NiAl, and about twice as much in ReO₃.", "The mean free path isn't scaled to the converged plasma energy, and its convergence with the mesh for the Fermi surface wasn't checked. With an eighth of the points on the mesh for the Fermi surface, the resistivity comes out 2% higher, and the wire's differs by under 1%. The full mesh's density of states is within 3% of the converged one. The phonons' own mesh wasn't refined. The phonons were calculated directly at none of the wavevectors that would double the primitive cell, so an instability there could be missed."]}, "run_times": {"this_property": ["PBEsol single point, 2 runs (5 atoms): 4 s (108 k-points) and 16 s (896 k-points) on 4 vCPUs (Intel Xeon).", "PBEsol relaxation (5 atoms, 500 k-points, 6 steps): 13 s on 4 vCPUs (Intel Xeon).", "PBEsol+SOC DFPT electron–phonon coupling with its ground state, Boltzmann resistivity and Eliashberg equations (5 atoms, 6×6×6 k-mesh, 3×3×3 q-mesh, 18×18×18 fine k- and q-mesh): 12 min on 60 vCPUs (Intel Xeon).", "Together these used 12 vCPU-hours."]}}